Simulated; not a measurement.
{"film": "Ir", "face": "Ir(111)", "precursor": "Ir(acac)(CO)2", "co_reactants": ["chd"], "abbreviations": {"Hacac": "acetylacetone (enol), C5H8O2", "acac": "acetylacetonate, C5H7O2", "chd": "1,3-cyclohexadiene, C6H8", "C6H6": "benzene, C6H6"}, "about": "A calculated cycle of thermal atomic layer deposition (ALD), in growth on one face of the film itself, so it says nothing of nucleation on another material. Its values are calculated, and use a measurement only where they say so. The precursor and the process may never have been tried, and volatility wasn't calculated. * marks an adsorbed species, (g) a gas and (s) a solid. Formulas show which atoms are joined, and no multiple bonds.", "caveat": "In rev-vdW-DF2's tests of this slab with Cl, CO and an adatom, a finer k-mesh than the energies' moved an energy of adsorption by up to 0.02 eV (1.0%), a wider cell (where the site was the same) by 0.05 eV (2.3%), and more held layers by 0.06 eV (2.9%), where the percentages are of those energies' mean size.", "series": ["Thermal ALD on Ir(111) with chd, in which the metal's precursor changes", "Thermal ALD on Ir(111) from Ir(acac)(CO)2, in which the co-reactant changes", "Thermal ALD from Ir(acac)(CO)2 and chd, in which the film or its face changes"], "conditions": "Ir(acac)(CO)2 at 10 Pa for 2 s, then chd at 100 Pa for 10 s, each followed by 5 s in vacuum.", "method": {"slab": "The slab was cut from the crystal at rev-vdW-DF2's lattice (a = 3.859 Å), and is 11.1 Å thick, with its lowest 67% of atoms held.", "dft": "Plane-wave PAW DFT in our DFT code. Each adsorbed fragment and each step was calculated alone on a slab about 11 to 14 Å wide. Learned potentials proposed poses and paths, and rev-vdW-DF2 gave the structures and the adsorbates' harmonic vibrations. r²SCAN+rVV10, optB88-vdW and RPBE are single points on those. optB88-vdW is close kin to rev-vdW-DF2, so their agreement shows little. RPBE has no dispersion, and can leave a molecule unbound on those structures, which acts as a false barrier to its landing, so its kinetics means little for bulky precursors.", "network": "The steps were listed by rule: the loss of each ligand, the scissions of small fragments, chosen transfers of H and of ligands, and the ways to volatile products. A step outside that list may be faster. A metal complex or silane that any of our cycles doses is taken only in the pose in which it lands, even where a step makes it on the face. Some have a form that is lower by 0.2 to about 2 eV, so such a step can be far too slow. A larger ligand breaks down only by the one or two routes that a rough search with the learned potential PET-MAD found easiest, and takes H in one order. That choice matters: for one Ru precursor, adding other cycles' carbon fragments cut the growth 7 to 600 times, and the precursor's own deposition thousands of times.", "rates": "Harmonic transition-state theory, on the adsorbates' own modes less a saddle's lowest, with those under 50 cm⁻¹ raised to that, and ideal gases with their full entropy. There's no tunnelling, and equivalent paths count once. Diffusion and a molecule's landing in its adsorbed state are assumed to have no barrier. An atom joins or leaves a solid, with no barrier, as a bare adatom. On a flat face a lone one usually lies well above the solid, so the last ligand may leave more easily at a real step or island. A metal atom can also do so with one of the face's O, as at a kink, and in a further run with one halogen. Either can give etching, which may or may not be real. Where DFT's layers of a compound film's own elements, or of Al or Zn, gather into islands, atoms also pass straight between those and the solids, which can speed etching as well as growth, though a step's values are a lone adatom's. Other atoms first have to leave theirs.", "simulation": "Our own mean-field rate equations, with 15 sites a nm² and nothing fitted to measurements, ran from the clean face for up to 100 cycles. Residues can go on building up for thousands, so even a growth that isn't marked as still changing may later fall, or stop. By-products never return, one with a metal, Si or B but no C or H leaves no faster than its vapour pressure in that functional allows (where it isn't also a reactant, and the calculated solids and 100 Pa of O2 can make it up; RPBE's is often many powers of ten above the others', and can give false etching), and the face keeps its structure. In a cycle, residues stay on top and block the face, and a solid that their chemical potentials favour is only noted. The precursor was also run by itself, on the steps that all its cycles on this face share, and once more with its metal's carbides, nitrides, oxides and phosphides free to grow and one atomic layer of the film within reach. Any carbon of its own can also become graphite, with no barrier, in a third such run, and in no other. In those three its own O, and its N except on a nitride, are crowded as its other fragments are. No other solid has a surface of its own, so the model can miss the growth of an oxide that ends a real window. The cycles ended sooner only where they repeated exactly, or were very slow to integrate. Any others are marked as still changing if their deposit varied by over 5% plus 0.005 atoms a nm² in the last 30, unless they swing. A swing's mean can depend on the time steps. Bare foreign adatoms that are under 1e-20 a site name no solid, unless the face also holds islands of them, or bare carbon chains.", "crowding": "A fragment's binding weakens as in DFT's layers of it, or of one with the same two or more atoms other than H, and steeply beyond the densest, which a small cell can make too sharp for a large ligand. Any other, and NH3, is raised by the layer's spreading pressure times its van der Waals footprint, and if it's volatile by at most its binding. Any attraction in DFT's layers is left out, unless single atoms gather into islands. A gas with a calculated vapour pressure counts as volatile above 1e-4 Pa, a sharp switch that can itself start or stop the growth. Only this cycle's own layers lend their curves, so another cycle on this face may crowd the same fragment differently. A molecule that may lie on top of the layer takes almost no room, so one that evaporates slowly can pile up past a layer. A metal complex's saddle is raised as its reactants are, and any other by the mean of its two sides. There are no hydrogen bonds between unlike species, so NH3 and H2O are hindered too much. In 5678 of our rev-vdW-DF2 calculations of a fragment or a saddle in a layer of another, made after this rule was chosen, the mean rise was 0.52 eV, and 0.80 eV by this rule, whose mean error was 0.50 eV (77% of the rises' mean size). 40% of those layers were of O, CO, Cl or F, and 75% on pure metals. A full layer can jam, since a step's products need their whole size in it, which can give a false lack of growth. Growth can be very sensitive to those sizes: making one residue 7% smaller cut one cycle's a hundredfold, and giving fragments that differ only in H their own sizes, in place of one, moved some onsets by over 200 K, in several functionals alike. The model also assumes that H crowds only H, that bare metal atoms crowd only each other, that a co-reactant's own O, N, halogen, Si, B, Al or Zn species crowd only each other (but for O beside a halide or oxide precursor), and that all the rest crowd each other. In DFT's layers those groups do crowd each other. The assumption stands in for a real layer's defects and for reactions on top of it, so the groups' amounts can add up to more than a real face holds. One further run has a single group. Where a layer was calculated in two cells, and its lone fragment binds more strongly in the wider one than in the narrower, that gain is left out, as is any smaller repulsion."}, "checks_against_measurements": ["This model missed our pass mark against published processes (70% of each outcome right, and temperatures within 50 K, better than guessing their median and 75% in order). So did an earlier version, whose cases guided its changes. It ran at its own doses, on flat faces, and is fitted to no case, but wasn't built blind to any. Growth counted, self-limited or not, at any temperature that the paper tried, unless one foreign solid stayed favoured. The figures are rev-vdW-DF2's. Its new cases are too few for a pass. Of 6 processes that grew the metal, it grew it in 3, but all of those are just old cases with one more dose. In 6 that grew an oxide or a nitride, it grew no metal, but nothing else either. For 7 precursors, its temperatures of decomposition were a mean 219 K from the published ones (42% of the absolute temperature; +162 K with its sign), or 120 K (23%; +40 K) if their carbon can become graphite, against 85 K for guessing their median. Many of the published ones are only upper bounds, and one is disputed. On the old cases, which are no test of the changes, it grew the metal in 19 of the 24 that did (RPBE in 4, and rev-vdW-DF2 in 2 if every adsorbate crowds every other), and wrongly in 3 of the 11 that didn't. It was off by 78 K (16%; +58 K) in 18 lowest reported temperatures of growth, against 47 K for guessing, and by 267 K (50%; +255 K) in 8 of decomposition, or 126 K (24%; +37 K) with graphite, against 86 K. Temperatures outside 50 to 650 °C count as those ends, and without graphite 9 of the 15 precursors didn't decompose below 650 °C. Most of the processes that grew the metal burn the ligands of Ru, Rh or Ir, and none confirms the model's growth from a chloride, or of a silicide or an aluminide.", "Against the tabulated enthalpies of 26 whole reactions of 12 precursors (halides, carbonyls and RuO₄), for each molecule of precursor, the mean absolute error was 1.57 eV (47% of the mean size) in rev-vdW-DF2, 1.59 (47%) in r²SCAN+rVV10, 1.94 (57%) in optB88-vdW and 1.76 (52%) in RPBE. Every one was too far uphill in every method, so the methods' spread doesn't show this error. VASP repeated three of them in all but RPBE, and was a further 0.05 to 0.36 eV uphill (2% to 13% of the error). In rev-vdW-DF2, 93 differences between them of over 0.3 eV (5.1 on average) were 15% off, and 95% had the right sign. So rev-vdW-DF2 missed our pass mark (0.5 eV and 15%). For 3 that burn two precursors' ligands, the mean absolute error was 5.53 eV (8.9% of the mean size) in rev-vdW-DF2, 4.46 (7.1%) in r²SCAN+rVV10, 5.67 (9.1%) in optB88-vdW and 4.88 (7.8%) in RPBE. So rev-vdW-DF2 missed our pass mark (the same).", "Against 15 barriers of small molecules on Ru, Rh, Ir and NiAl, derived from measurements (three are those of functionals that match molecular beams, one of them RPBE), the mean absolute error was 0.41 eV (46% of the mean size) in rev-vdW-DF2, 0.50 (55%) in r²SCAN+rVV10, 0.35 (39%) in optB88-vdW and 0.16 (18%) in RPBE. On average rev-vdW-DF2 put the 7 from the gas 0.56 eV (77%) too low, the 5 splittings on the surface 0.29 eV (31%) too low and the 3 recombinations 0.28 eV (22%) too high. In rev-vdW-DF2, 29 differences between them of over 0.2 eV (0.87 on average) were 58% off, and 86% had the right sign. So rev-vdW-DF2 missed our pass mark (0.2 eV and 25%, with differences under 50% off and 85% right in sign). RPBE met it. Trends between faces are barely tested. No measured case had a halogen, a precursor or a large ligand, or was on Mo or a silicide.", "Against 9 binding energies of H, O and small molecules on Ru, Rh and Ir, derived from measurements, the mean absolute error was 0.33 eV (29% of the mean size) in rev-vdW-DF2, 0.49 (43%) in r²SCAN+rVV10, 0.33 (29%) in optB88-vdW and 0.29 (25%) in RPBE. In rev-vdW-DF2, all of them were too strong. RPBE's error is mostly that of NH₃ and two alkanes, which it binds too weakly or not at all. In rev-vdW-DF2, 7 differences between them of over 0.2 eV (0.61 on average) were 25% off, and 100% had the right sign. So rev-vdW-DF2 missed our pass mark (0.2 eV and 25%, with differences under 50% off and 85% right in sign). Trends between faces are barely tested. No measured case had a halogen, a precursor or a large ligand, or was on Mo or a compound."], "this_network": {"fragments": 79, "steps": {"with a saddle": 106, "with an estimated top": 2}, "layers": 11}, "how_steps_are_given": "Each functional's list is the reaction energy and the barrier (electronic, in eV), and log10 of the rate constant per second at 200, 300 and 400 °C. All are for the bare face, and count from reactants that lie apart, so crowding changes them. A rate is the constant times each reactant's coverage, and a landing's is for one site at its dose's pressure. The bonds and the prefactor are rev-vdW-DF2's, and the prefactor goes with the electronic barrier at 300 °C. The lists of fastest steps rank only scissions, chosen transfers and desorption, and not additions or most other reverse steps, which may be faster.", "cycle": {"simulation": "rev-vdW-DF2's at 400 °C", "outcome": "no growth of Ir, with solid C favoured", "route": "A closed route for one unit of film, which doesn't run at any useful rate. It's pieced together from the commonest steps in any of that simulation's cycles, with a preference for taking up a co-reactant and for ordinary by-products.", "net": {"reaction": "Ir(acac)(CO)2(g) + 1/2 chd(g) → Ir(s) + Hacac(g) + 1/2 C6H6(g) + 2 CO(g)", "electronic energy, and free energy at 200, 300 and 400 °C with each gas at 1 bar, in eV": {"rev-vdW-DF2": [0.97, -0.58, -0.87, -1.16], "r²SCAN+rVV10": [1.1, -0.46, -0.75, -1.03], "optB88-vdW": [1.06, -0.49, -0.78, -1.07], "RPBE": [1.05, -0.51, -0.8, -1.08]}, "agreement": "The functionals agree on the sign at 300 °C, where they differ by up to 0.12 eV, or 15% of its mean size.", "by_other_methods": {"about": "Enthalpy at 298 K, partly from measurement. The gases and the solid's free atoms are in each method, in Gaussians, with rev-vdW-DF2's vibrations. The atoms condense by their elements' measured enthalpies of sublimation (CRC Handbook, 2000), and a compound forms from its elements in rev-vdW-DF2. It has no spin–orbit coupling, whose lowering of a heavy atom would put deposition further downhill. No rate or simulation uses it. Against the tabulated enthalpies of 12 reductions of gaseous halides and oxides by H₂, the mean absolute error was 0.46 eV (20% of the mean size) in ωB97M-V, 0.55 (23%) in ωB97M(2) and 0.35 (15%) in CCSD(T). So ωB97M-V missed our pass mark (0.5 eV and 15%). On the 26 reactions by which the slabs' methods were checked, the mean absolute error was 0.72 eV (21% of the mean size) in ωB97M-V, 0.85 (25%) in ωB97M(2) and 0.32 (9.4%) in CCSD(T). On the 3 that burn ligands, the mean absolute error was 1.68 eV (2.7% of the mean size) in ωB97M-V, 1.68 (2.7%) in ωB97M(2) and 0.32 (2.1%) in CCSD(T) (on the 1 that gave a value). No scored case had Rh or Ir.", "enthalpy_at_25_°C_eV": {"CCSD(T)": 0.67, "ωB97M-V": 0.3, "ωB97M(2)": 1.1}}}, "doses": [{"dose": "Ir(acac)(CO)2", "sum": "Ir(acac)(CO)2(g) + H* → Ir(s) + Hacac(g) + 2 CO(g)", "steps": [{"step": "Ir(acac)(CO)2(g) → Ir(acac)(CO)2*", "rev-vdW-DF2": [-2.99, 0.0, 3.6, 3.6, 3.6], "r²SCAN+rVV10": [-3.57, 0.0, 3.6, 3.6, 3.6], "optB88-vdW": [-3.0, 0.0, 3.6, 3.6, 3.6], "RPBE": [-0.96, 0.0, 3.6, 3.6, 3.6]}, {"step": "Ir(acac)(CO)2* → Ir(acac)(CO)* + CO*", "rev-vdW-DF2": [-0.07, 0.42, 7.6, 8.3, 8.8], "r²SCAN+rVV10": [-0.07, 0.35, 8.3, 8.9, 9.4], "optB88-vdW": [-0.08, 0.45, 7.3, 8.1, 8.6], "RPBE": [-0.33, 0.79, 3.7, 5.1, 6.1], "bonds_at_the_saddle": "Ir–C 2.91 Å", "log10_prefactor": 12.0}, {"step": "Ir(acac)(CO)* → Ir(CO)* + acac*", "rev-vdW-DF2": [0.37, 0.75, 4.7, 6.1, 7.0], "r²SCAN+rVV10": [0.31, 0.64, 6.0, 7.1, 7.8], "optB88-vdW": [0.47, 0.78, 4.4, 5.8, 6.8], "RPBE": [0.86, 1.25, -0.5, 1.7, 3.3], "bonds_at_the_saddle": "Ir–O 2.97 Å", "log10_prefactor": 12.7}, {"step": "acac* + H* → Hacac*", "rev-vdW-DF2": [0.11, 0.61, 6.7, 7.8, 8.5], "r²SCAN+rVV10": [0.12, 0.7, 5.8, 7.0, 7.9], "optB88-vdW": [0.12, 0.65, 6.3, 7.4, 8.2], "RPBE": [0.14, 0.68, 6.0, 7.2, 8.0], "bonds_at_the_saddle": "O–H 1.39 Å", "log10_prefactor": 13.2}, {"step": "Hacac* → Hacac(g)", "rev-vdW-DF2": [1.5, 1.5, 3.9, 6.5, 8.3], "r²SCAN+rVV10": [1.98, 1.98, -1.3, 2.2, 4.7], "optB88-vdW": [1.48, 1.48, 4.1, 6.7, 8.5], "RPBE": [-0.29, 0.0, 13.0, 13.1, 13.1], "log10_prefactor": 19.7}, {"step": "Ir(CO)* → Ir* + CO*", "rev-vdW-DF2": [0.11, 0.48, 7.4, 8.2, 8.8], "r²SCAN+rVV10": [0.08, 0.45, 7.6, 8.4, 9.0], "optB88-vdW": [0.12, 0.52, 6.9, 7.9, 8.5], "RPBE": [0.26, 0.73, 4.7, 6.0, 7.0], "bonds_at_the_saddle": "Ir–C 2.27 Å", "log10_prefactor": 12.4}, {"step": "CO* → CO(g)", "times": "2", "rev-vdW-DF2": [2.18, 2.18, -6.5, -2.7, 0.0], "r²SCAN+rVV10": [2.43, 2.43, -9.2, -4.8, -1.8], "optB88-vdW": [2.13, 2.13, -6.0, -2.3, 0.4], "RPBE": [1.8, 1.8, -2.5, 0.7, 2.9], "log10_prefactor": 16.5}, {"step": "Ir* → Ir(s)", "reaction_energy_eV": {"rev-vdW-DF2": -1.83, "r²SCAN+rVV10": -1.93, "optB88-vdW": -1.73, "RPBE": -1.72}}]}, {"dose": "chd", "sum": "1/2 chd(g) → 1/2 C6H6(g) + H*", "steps": [{"step": "chd(g) → chd*", "times": "1/2", "rev-vdW-DF2": [-2.53, 0.0, 5.0, 4.9, 4.9], "r²SCAN+rVV10": [-2.96, 0.0, 5.0, 4.9, 4.9], "optB88-vdW": [-2.38, 0.0, 5.0, 4.9, 4.9], "RPBE": [-0.81, 0.0, 5.0, 4.9, 4.9]}, {"step": "chd* → cyclo[CH2CHCHCHCHCH]* + H*", "times": "1/2", "rev-vdW-DF2": [-0.48, 0.44, 9.2, 9.8, 10.3], "r²SCAN+rVV10": [-0.6, 0.4, 9.6, 10.2, 10.6], "optB88-vdW": [-0.42, 0.53, 8.2, 9.0, 9.6], "RPBE": [-0.35, 0.56, 7.9, 8.8, 9.4], "bonds_at_the_saddle": "C–H 1.48 Å", "log10_prefactor": 13.7}, {"step": "cyclo[CH2CHCHCHCHCH]* → C6H6* + H*", "times": "1/2", "rev-vdW-DF2": [-0.47, 0.44, 9.3, 9.9, 10.4], "r²SCAN+rVV10": [-0.54, 0.41, 9.6, 10.2, 10.6], "optB88-vdW": [-0.41, 0.54, 8.2, 9.0, 9.6], "RPBE": [-0.35, 0.55, 8.1, 9.0, 9.6], "bonds_at_the_saddle": "C–H 1.50 Å", "log10_prefactor": 13.8}, {"step": "C6H6* → C6H6(g)", "times": "1/2", "rev-vdW-DF2": [2.29, 2.29, -6.0, -1.8, 1.1], "r²SCAN+rVV10": [2.73, 2.73, -10.8, -5.8, -2.3], "optB88-vdW": [2.04, 2.04, -3.4, 0.3, 2.9], "RPBE": [0.5, 0.5, 13.0, 13.1, 13.1], "log10_prefactor": 18.3}]}]}, "competing_reactions": {"fastest_steps_of_each_reactant_and_ligand": {"Ir(acac)(CO)2*": [{"step": "Ir(acac)(CO)2* → Ir(acac)(CO)* + CO*", "values": "as above"}, {"step": "Ir(acac)(CO)2* → Ir(CH3C(O)CC(CH3)O)(CO)2* + H*", "rev-vdW-DF2": [-0.22, 1.02, 3.0, 4.6, 5.7], "r²SCAN+rVV10": [-0.32, 0.99, 3.4, 4.9, 6.0], "optB88-vdW": [-0.03, 1.22, 0.9, 2.8, 4.2], "RPBE": [0.31, 1.53, -2.5, 0.1, 1.9], "bonds_at_the_saddle": "C–H 1.48 Å", "log10_prefactor": 13.6}, {"step": "Ir(acac)(CO)2* → Ir(CO)2* + acac*", "note": "Its top is the highest of several saddles.", "rev-vdW-DF2": [0.35, 1.16, 0.5, 2.6, 4.1], "r²SCAN+rVV10": [0.35, 1.17, 0.5, 2.6, 4.0], "optB88-vdW": [0.43, 1.21, 0.0, 2.2, 3.7], "RPBE": [0.48, 1.47, -2.7, -0.1, 1.8], "bonds_at_the_saddle": "Ir–O 2.51 Å", "log10_prefactor": 12.8}, {"step": "Ir(acac)(CO)2* → Ir(acac)(CO)2(g)", "rev-vdW-DF2": [2.99, 2.99, -12.9, -7.4, -3.6], "r²SCAN+rVV10": [3.57, 3.57, -19.0, -12.5, -7.9], "optB88-vdW": [3.0, 3.0, -13.0, -7.5, -3.7], "RPBE": [0.96, 0.96, 8.7, 10.4, 11.5], "log10_prefactor": 18.9}], "chd*": [{"step": "chd* → cyclo[CH2CHCHCHCHCH]* + H*", "values": "as above"}, {"step": "chd* → chd(g)", "rev-vdW-DF2": [2.53, 2.53, -7.9, -3.2, 0.0], "r²SCAN+rVV10": [2.96, 2.96, -12.5, -7.0, -3.3], "optB88-vdW": [2.38, 2.38, -6.3, -1.9, 1.1], "RPBE": [0.81, 0.81, 10.5, 11.9, 12.9], "log10_prefactor": 19.0}], "acac*": [{"step": "acac* → CH3C(O)CC(CH3)O* + H*", "rev-vdW-DF2": [-0.39, 0.5, 9.4, 10.2, 10.7], "r²SCAN+rVV10": [-0.48, 0.52, 9.2, 10.0, 10.5], "optB88-vdW": [-0.36, 0.51, 9.2, 10.0, 10.6], "RPBE": [-0.46, 0.32, 11.2, 11.7, 12.0], "bonds_at_the_saddle": "C–H 1.48 Å", "log10_prefactor": 14.5}, {"step": "acac* → CH3C(CH)O* + CH3CO*", "rev-vdW-DF2": [-0.71, 0.39, 9.1, 9.8, 10.3], "r²SCAN+rVV10": [-0.8, 0.41, 9.0, 9.7, 10.2], "optB88-vdW": [-0.7, 0.37, 9.3, 10.0, 10.4], "RPBE": [-0.94, 0.36, 9.5, 10.1, 10.6], "bonds_at_the_saddle": "C–C 2.10 Å", "log10_prefactor": 13.2}], "CO*": [{"step": "CO* → CO(g)", "values": "as above"}, {"step": "CO* → C* + O*", "rev-vdW-DF2": [1.25, 3.12, -20.5, -14.8, -10.8], "r²SCAN+rVV10": [1.18, 3.24, -21.8, -15.9, -11.8], "optB88-vdW": [1.36, 3.23, -21.7, -15.8, -11.7], "RPBE": [1.66, 3.49, -24.5, -18.1, -13.6], "bonds_at_the_saddle": "C–O 1.82 Å", "log10_prefactor": 12.6}]}, "the_precursor_alone": {"about": "One dose and purge of the precursor on the clean face at 400 °C, in rev-vdW-DF2's simulation.", "gases_given_off_less_taken_up_per_nm2": {"CO(g)": 46, "H2(g)": 26, "C2H2(g)": 14, "Ir(acac)(CO)2(g)": -12, "CH2CO(g)": 0.66}, "left_on_each_nm2": {"C*": 3.1, "CH*": 1.4, "C2*": 0.85, "CHC*": 0.3}, "one_of_its_routes": "Ir(acac)(CO)2(g) → Ir(s) + 3/2 C2H2(g) + 4 CO(g) + 2 H2(g)", "steps": [{"step": "Ir(acac)(CO)2(g) → Ir(acac)(CO)2*", "values": "as above"}, {"step": "Ir(acac)(CO)2* → Ir(acac)(CO)* + CO*", "values": "as above"}, {"step": "Ir(acac)(CO)* → Ir(acac)* + CO*", "rev-vdW-DF2": [-0.04, 0.33, 8.7, 9.2, 9.6], "r²SCAN+rVV10": [-0.18, 0.22, 9.8, 10.1, 10.4], "optB88-vdW": [0.06, 0.34, 8.5, 9.1, 9.5], "RPBE": [0.39, 0.83, 3.3, 4.8, 5.9], "bonds_at_the_saddle": "Ir–C 2.63 Å", "log10_prefactor": 12.1}, {"step": "Ir(acac)* → Ir(CH3C(O)CC(CH3)O)* + H*", "rev-vdW-DF2": [-0.18, 0.9, 5.1, 6.5, 7.6], "r²SCAN+rVV10": [-0.25, 0.91, 4.9, 6.4, 7.5], "optB88-vdW": [-0.1, 0.95, 4.4, 6.0, 7.2], "RPBE": [0.08, 1.09, 3.0, 4.9, 6.1], "bonds_at_the_saddle": "C–H 1.50 Å", "log10_prefactor": 14.4}, {"step": "Ir(CH3C(O)CC(CH3)O)* → Ir* + CH3C(O)CC(CH3)O*", "rev-vdW-DF2": [0.32, 0.93, 3.7, 5.5, 6.7], "r²SCAN+rVV10": [0.33, 0.97, 3.3, 5.1, 6.4], "optB88-vdW": [0.27, 0.83, 4.8, 6.3, 7.4], "RPBE": [0.18, 0.78, 5.3, 6.7, 7.8], "bonds_at_the_saddle": "Ir–O 2.68 Å", "log10_prefactor": 13.6}, {"step": "CH3C(O)CC(CH3)O* → CH3C(C)O* + CH3CO*", "rev-vdW-DF2": [-0.19, 0.73, 5.0, 6.3, 7.1], "r²SCAN+rVV10": [-0.17, 0.74, 4.9, 6.2, 7.1], "optB88-vdW": [-0.17, 0.83, 4.0, 5.4, 6.4], "RPBE": [-0.48, 0.88, 3.5, 5.0, 6.0], "bonds_at_the_saddle": "C–C 1.90 Å", "log10_prefactor": 12.7}, {"step": "CH3C(C)O* → CH3CO* + C*", "rev-vdW-DF2": [-0.16, 0.63, 5.1, 6.3, 7.0], "r²SCAN+rVV10": [-0.36, 0.52, 6.3, 7.2, 7.8], "optB88-vdW": [-0.11, 0.71, 4.3, 5.6, 6.5], "RPBE": [0.12, 0.95, 1.7, 3.4, 4.6], "bonds_at_the_saddle": "C–C 1.96 Å", "log10_prefactor": 11.8}, {"step": "CH3CO* → CH2CO* + H*", "times": "2", "rev-vdW-DF2": [0.23, 0.95, 3.2, 4.7, 5.8], "r²SCAN+rVV10": [0.11, 0.88, 3.9, 5.4, 6.4], "optB88-vdW": [0.33, 1.08, 1.8, 3.5, 4.8], "RPBE": [0.49, 1.19, 0.6, 2.6, 4.0], "bonds_at_the_saddle": "C–H 1.48 Å", "log10_prefactor": 13.1}, {"step": "CH2CO* → CHCO* + H*", "times": "2", "rev-vdW-DF2": [-0.23, 0.38, 10.8, 11.3, 11.7], "r²SCAN+rVV10": [-0.17, 0.45, 10.1, 10.7, 11.2], "optB88-vdW": [-0.22, 0.42, 10.3, 10.9, 11.4], "RPBE": [-0.35, 0.26, 12.1, 12.4, 12.6], "bonds_at_the_saddle": "C–H 1.43 Å", "log10_prefactor": 14.7}, {"step": "CHCO* → CO* + CH*", "times": "2", "rev-vdW-DF2": [-1.31, 0.41, 9.4, 10.1, 10.6], "r²SCAN+rVV10": [-1.49, 0.37, 9.9, 10.5, 10.9], "optB88-vdW": [-1.3, 0.44, 9.2, 9.9, 10.4], "RPBE": [-1.37, 0.39, 9.6, 10.3, 10.8], "bonds_at_the_saddle": "C–C 1.66 Å", "log10_prefactor": 13.7}, {"step": "CO* → CO(g)", "times": "4", "values": "as above"}, {"step": "C* + H* → CH*", "rev-vdW-DF2": [-0.47, 0.63, 6.5, 7.6, 8.4], "r²SCAN+rVV10": [-0.37, 0.68, 6.0, 7.2, 8.1], "optB88-vdW": [-0.5, 0.66, 6.2, 7.3, 8.2], "RPBE": [-0.54, 0.62, 6.6, 7.7, 8.5], "bonds_at_the_saddle": "C–H 1.53 Å", "log10_prefactor": 13.2}, {"step": "2 CH* → C2H2*", "times": "3/2", "rev-vdW-DF2": [0.63, 1.26, -0.6, 1.8, 3.5], "r²SCAN+rVV10": [0.71, 1.31, -1.2, 1.3, 3.0], "optB88-vdW": [0.56, 1.23, -0.3, 2.0, 3.6], "RPBE": [0.58, 1.23, -0.3, 2.0, 3.6], "bonds_at_the_saddle": "C–C 2.33 Å", "log10_prefactor": 12.9}, {"step": "C2H2* → C2H2(g)", "times": "3/2", "rev-vdW-DF2": [3.06, 3.06, -14.7, -9.2, -5.3], "r²SCAN+rVV10": [3.38, 3.38, -18.1, -12.0, -7.7], "optB88-vdW": [2.89, 2.89, -13.0, -7.7, -4.0], "RPBE": [2.31, 2.31, -6.8, -2.6, 0.3], "log10_prefactor": 17.7}, {"step": "2 H* → H2*", "times": "2", "rev-vdW-DF2": [0.96, 1.01, 4.0, 6.0, 7.3], "r²SCAN+rVV10": [1.18, 1.19, 2.2, 4.4, 6.0], "optB88-vdW": [0.88, 0.95, 4.7, 6.5, 7.8], "RPBE": [0.77, 0.93, 4.9, 6.7, 7.9], "bonds_at_the_saddle": "H–H 0.76 Å", "log10_prefactor": 14.9}, {"step": "H2* → H2(g)", "times": "2", "rev-vdW-DF2": [0.05, 0.05, 11.1, 11.0, 11.0], "r²SCAN+rVV10": [0.06, 0.06, 11.0, 10.9, 10.9], "optB88-vdW": [0.06, 0.06, 11.0, 10.9, 10.9], "RPBE": [-0.02, 0.0, 11.8, 11.6, 11.5], "log10_prefactor": 11.4}, {"step": "Ir* → Ir(s)", "values": "as above"}]}, "by_thermodynamics": {"about": "Each reactant's most favourable overall reaction by itself or with the film, whatever its rate, among the calculated solids and this network's gases, by rev-vdW-DF2's free energy at 300 °C.", "Ir(acac)(CO)2": {"reaction": "Ir(acac)(CO)2(g) → Ir(s) + 13/4 C(s) + 2 CO2(g) + 7/4 CH4(g)", "electronic energy, and free energy at 200, 300 and 400 °C with each gas at 1 bar, in eV": {"rev-vdW-DF2": [-2.57, -4.21, -4.52, -4.82], "r²SCAN+rVV10": [-2.59, -4.23, -4.54, -4.84], "optB88-vdW": [-2.44, -4.08, -4.39, -4.69], "RPBE": [-2.17, -3.81, -4.12, -4.43]}, "agreement": "The functionals agree on the sign at 300 °C, where they differ by up to 0.42 eV, or 10% of its mean size."}, "chd": {"reaction": "chd(g) → 4 C(s) + 2 CH4(g)", "electronic energy, and free energy at 200, 300 and 400 °C with each gas at 1 bar, in eV": {"rev-vdW-DF2": [-2.61, -3.19, -3.29, -3.38], "r²SCAN+rVV10": [-2.76, -3.33, -3.44, -3.53], "optB88-vdW": [-2.65, -3.22, -3.32, -3.42], "RPBE": [-2.14, -2.71, -2.81, -2.91]}, "agreement": "The functionals agree on the sign at 300 °C, where they differ by up to 0.63 eV, or 20% of its mean size."}}, "decomposition_in_the_gas": {"method": "Single points in Gaussian bases in our DFT code, on PBE0-D3(BJ) structures, for the single steps that a search with the learned potential OrbMol-v2 found likeliest. Saddles have transition-state theory's rates, and bonds that break without one a ceiling, from rejoining at every collision. The rates are for 10 Pa of the vapour in 100 Pa of N2, and are forward ones alone, so less is lost where the products rejoin. Surfaces, chains and routes of several steps aren't counted, and can be far faster. Against 5 measured rates of silanes' and aluminium alkyls' eliminations at high pressure, the rates were off by a mean factor of 18.1 in ωB97M-V, 19.8 in PBE0-D3(BJ) and 86.0 in r²SCAN-D4. As free-energy barriers, in ωB97M-V, 8 differences between them of over 0.2 eV (0.68 on average) were 29% off, and 100% had the right sign. So ωB97M-V missed our pass mark (tenfold, with differences under 50% off and 85% right in sign). No transition metal's rate was checked, nor the slowing at low pressure. These rates aren't in the simulation.", "Ir(acac)(CO)2": {"fastest_at_400_°C": "Ir(acac)(CO)2 → Ir(acac)(CO) + CO", "log10 of a ceiling on the calculated channels' forward rate per second at 200, 300 and 400 °C": {"ωB97M-V": [-11.7, -6.4, -2.7], "PBE0-D3(BJ)": [-14.8, -9.0, -5.0], "r²SCAN-D4": [-15.8, -9.8, -5.7], "ωB97M(2)": [-13.8, -8.1, -4.2], "CCSD(T)": [-12.9, -7.4, -3.6]}}, "chd": {"fastest_at_400_°C": "chd → cyclo[CH2CHCHCHCHCH] + H", "doubts": ["A molecule with a ring or a multiple bond often falls apart fastest by a shift of hydrogen, a retro-ene step or its ring's opening, which the total lacks."], "log10 of a ceiling on the calculated channels' forward rate per second at 200, 300 and 400 °C": {"ωB97M-V": [-17.9, -11.9, -7.6], "PBE0-D3(BJ)": [-15.8, -10.2, -6.2], "r²SCAN-D4": [-14.8, -9.3, -5.4], "ωB97M(2)": [-18.4, -12.3, -7.9], "CCSD(T)": [-18.5, -12.3, -8.0]}}}}, "simulated_growth": {"about": "Simulated every 25 °C. Growth is the metal's atoms a nm² in the last cycle, and counts from 0.15. It's unlimited, as in chemical vapour deposition, if it's over 30 or if a dose of the precursor by itself still deposits over a quarter as much after 200 to 1,900 s of it, on the shared steps, which lack any traps or routes that this cycle's add. That deposit may then still be changing, by tenfold or more. What one reactant deposits otherwise is named at about that share, and etching is a net loss of the metal. Such rates assume an endless supply of gas. Self-limited growth needn't be saturated, since the cycle may clear the residues that stop a reactant by itself. A window is where growth is self-limited, the metal's share of the deposit is within 9 at.% of the film's, the precursor doesn't go on depositing with its residues, and no foreign solid is named. One is named only if it's favoured at the end of every dose (in unlimited growth, of the precursor's), among the elements and the incomplete set of compounds, nearly all binary, that were calculated. The face also has to hold over one atom a nm² of each of its foreign elements, even if only in whole ligands, so a solid may be favoured within a window too. Of several, the one that gains most for each of its atoms is named, though another may be more stable. All four functionals put every checked deposition from a halide, a carbonyl or RuO4 too far uphill, by about half of its enthalpy's mean size, so a lack of growth, or etching, may be false even where they agree.", "doubt": "The precursor's carbon has no sink in the model's main runs, so any that stays shuts the face, and limits the growth by assumption. A lack of deposition by the precursor alone, or a window's upper end, is therefore no sign that it's stable. In the other limit, if its carbon can also become graphite with no barrier, which may be too easy, the precursor alone first goes on depositing at 175 °C in rev-vdW-DF2. Only bare C atoms and chains become graphite, so any other fragments can jam the face, and delay that by over 100 K. At 275 °C in rev-vdW-DF2; 275 °C in optB88-vdW the cycles don't settle, but swing, and their mean is given. Such swings need the model's uniform layer, and may not be real. Whether rev-vdW-DF2 has a window rests on which adsorbates are assumed to crowd each other.", "rev-vdW-DF2": {"outcomes": {"50 to 75 °C": "no growth of Ir", "100 to 500 °C": "no growth of Ir, with solid C favoured", "525 °C": "unlimited growth, with solid C favoured", "550 to 600 °C": "no growth of Ir, with solid C favoured", "625 to 650 °C": "unlimited growth, with solid C favoured"}, "°C": [100, 150, 200, 250, 300, 350, 400], "Ir in a cycle": [0.047, 0, 0.012, 0, 0, 0, 0], "Ir from the precursor alone, with no sink for its carbon": [0, 0.015, 0, 0.018, 0.36, 2.4, 8.9], "Ir from the precursor alone, if its residues can form solids, and its carbon graphite, with no barrier": [0, 0.11, 1.5, 22, 220, 1600, 8200], "still_changing_in_the_last_cycle": "125 and 400 to 425 °C", "where_the_layer_swings_from_cycle_to_cycle_so_that_the_last_ones'_mean_is_given": "275 and 450 °C", "C left in broken ligands by its first dose": [6.7, 5.9, 7.4, 13, 13, 8.8, 6.8], "at_400_°C_where_the_cycles_give_no_growth": {"left_on_each_nm2": {"CCHCHC*": 3.9, "CCHCHCHC*": 0.35}}}, "r²SCAN+rVV10": {"outcomes": {"50 to 125 °C": "no growth of Ir", "150 to 175 °C": "no growth of Ir, with solid C favoured", "200 to 250 °C": "no growth of Ir", "275 to 650 °C": "no growth of Ir, with solid C favoured"}, "°C": [100, 150, 200, 250, 300, 350, 400], "Ir in a cycle": [0, 0.14, 0.0054, 0.025, 0, 0, 0], "Ir from the precursor alone, with no sink for its carbon": [0, 0.0058, 0, 0, 0.11, 0.95, 7.5], "Ir from the precursor alone, if its residues can form solids, and its carbon graphite, with no barrier": [0, 0.021, 0.37, 4.4, 47, 370, 2200], "still_changing_in_the_last_cycle": "175 and 450 °C", "earlier_cycles_that_did_grow_where_the_last_doesn't,_if_ten_or_more": {"175 °C": 81, "200 °C": 11}, "where_the_layer_swings_from_cycle_to_cycle_so_that_the_last_ones'_mean_is_given": "475 to 500 °C", "C left in broken ligands by its first dose": [7.5, 6.3, 5.0, 8.2, 10, 9.7, 8.7], "at_400_°C_where_the_cycles_give_no_growth": {"left_on_each_nm2": {"CCHCHC*": 4.2, "CCHCHCHC*": 0.18}, "most_limiting_step": "C2H2* → C2H2(g), in the dose and purge of chd. Its barrier on the bare face is 3.38 eV. Made ten times faster both ways, it raises the growth a few cycles later from 0.00054 to 0.0032, the most of 3 tried that pile up no residue. Over the last 20 of 200 more cycles the mean growth is 0.0032 with that haste, and 0.00053 without."}}, "optB88-vdW": {"outcomes": {"50 to 100 °C": "no growth of Ir, with solid C favoured", "125 to 150 °C": "self-limited growth, with solid C favoured", "175 to 500 °C": "no growth of Ir, with solid C favoured", "525 to 650 °C": "unlimited growth, with solid C favoured"}, "°C": [100, 150, 200, 250, 300, 350, 400], "Ir in a cycle": [0.028, 0.37, 0.028, 0.028, 0, 0, 0.019], "Ir from the precursor alone, with no sink for its carbon": [0, 0.008, 0, 0.0073, 0.21, 1.9, 8.3], "Ir from the precursor alone, if its residues can form solids, and its carbon graphite, with no barrier": [0, 0.12, 2.1, 33, 340, 2400, 12000], "still_changing_in_the_last_cycle": "375 and 425 °C", "earlier_cycles_that_did_grow_where_the_last_doesn't,_if_ten_or_more": {"175 °C": 48}, "where_the_layer_swings_from_cycle_to_cycle_so_that_the_last_ones'_mean_is_given": "275 °C", "C left in broken ligands by its first dose": [7.3, 6.3, 11, 16, 16, 12, 5.7], "at_100_°C_where_the_cycles_give_no_growth": {"left_on_each_nm2": {"CO*": 7.6}, "most_limiting_step": "CO* → CO(g), in the dose and purge of chd. Its barrier on the bare face is 2.13 eV. Made ten times faster both ways, it raises the growth a few cycles later from 0.028 to 0.21, the most of 26 tried that pile up no residue. Over the last 20 of 200 more cycles the mean growth is 0.21 with that haste, and 0.028 without."}}, "RPBE": {"outcomes": {"50 to 75 °C": "no growth of Ir", "100 to 650 °C": "no growth of Ir, with solid C favoured"}, "°C": [100, 150, 200, 250, 300, 350, 400], "Ir in a cycle": [0, 0, 0, 0, 0, 0, 0], "Ir from the precursor alone, with no sink for its carbon": [0, 0, 0, 0, 0, 0, 0], "Ir from the precursor alone, if its residues can form solids, and its carbon graphite, with no barrier": [0, 0.0072, 0.036, 0.32, 0.53, 0.47, 0.38], "C left in broken ligands by its first dose": [0, 0.23, 0.91, 0.76, 0.98, 0.93, 0.73], "at_400_°C_where_the_cycles_give_no_growth": {"left_on_each_nm2": {"C*": 1.8}, "most_limiting_step": "None was found within a few cycles, but making C2H2* → C2H2(g) ten times faster both ways helps later. Over the last 20 of 200 more cycles the mean growth is 0.0018 with that haste, and 0.00088 without. No other step was followed so long."}}, "rev-vdW-DF2, if every adsorbate crowds every other": {"50 °C": "no growth of Ir", "75 to 100 °C": "no growth of Ir, with solid C favoured", "125 °C": "self-limited growth, with solid C favoured", "150 to 200 °C": "no growth of Ir, with solid C favoured", "225 to 250 °C": "self-limited growth", "275 to 300 °C": "unlimited growth, with solid C favoured", "325 to 450 °C": "no growth of Ir, with solid C favoured", "475 to 500 °C": "unlimited growth, with solid C favoured", "525 to 600 °C": "no growth of Ir, with solid C favoured", "625 to 650 °C": "unlimited growth, with solid C favoured"}}, "one_simulated_cycle": {"about": "Cycle 100 of rev-vdW-DF2's simulation at 400 °C, on each nm². Only the largest amounts are given.", "doses": [{"dose": "Ir(acac)(CO)2", "gases_given_off_less_taken_up": {"CO(g)": 0.0092, "H2(g)": 0.0084}, "left_after_its_purge": {"CCHCHC*": 3.9, "CCHCHCHC*": 0.34}}, {"dose": "chd", "gases_given_off_less_taken_up": {"chd(g)": -1700, "C6H6(g)": 1700, "H2(g)": 1700}, "left_after_its_purge": {"CCHCHC*": 3.9, "CCHCHCHC*": 0.35}}], "atoms_still_piling_up_in_each_cycle": {"H": 0.0052}}, "simulated_window_up_to_400_°C": {"rev-vdW-DF2": "none", "r²SCAN+rVV10": "none", "optB88-vdW": "none", "RPBE": "none", "agreement": "No functional has one.", "rev-vdW-DF2, if every adsorbate crowds every other": "225 to 250 °C", "self-limited growth, without the window's other conditions": {"rev-vdW-DF2": "none", "r²SCAN+rVV10": "none", "optB88-vdW": "125 to 150 °C", "RPBE": "none"}}}